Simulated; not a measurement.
{"formula": "MgAl3Ge3", "space_group": "R-3", "property": "orbital make-up of the electronic states", "method": {"name": "r²SCAN, with Löwdin's projections of the states", "program": "our DFT code", "known_error": "In our tests on 61 crystals, our DFT code and VASP agreed within 0.05 eV on a centre and 1 point on a share nine times in ten, but another choice of orbitals often changes a share by 10 to 60% of itself, and typically moves a centre by 0.1 eV, or by 0.3 for an early metal's d and 0.7 for a metal's p."}, "notes": ["Our DFT code projects the states on free atoms' orbitals, made orthogonal by Löwdin's method, and our own script averages over energy, so counts and shares are approximate.", "A shell's centre is the mean energy of the middle 80% of its filled states, over all its element's atoms, and its marks are the means around their 10% and 90% points. Its count includes its share of the bonds, so a formally empty shell has one too.", "Energies are from the Fermi level, and states are counted down to −17 eV. A shell may have gaps between its marks, so its centre is a mean and needn't be a level. Weight in a distant band can pull a mark far out, and the centre too.", "Densities of states are of both spins, and are converged to about 5%, except beside narrow peaks and in dips. Those at the Fermi level are averaged over about 0.1 eV, so beside a steep edge they take in its tail.", "The rest of the states lies in shells that aren't named, such as most elements' outer s, or in no orbital, as between the atoms. Most metals' empty p shells aren't projected on, so their neighbours' counts and shares take in part of that weight."], "values": {"filled_shells": {"Al 3p": {"electrons_per_atom": 1.9, "centre_eV": -4.4, "lower_mark_eV": -9.5, "upper_mark_eV": -0.9}, "Ge 4s": {"electrons_per_atom": 1.4, "centre_eV": -8.07, "lower_mark_eV": -10.4, "upper_mark_eV": -2.9}, "Ge 4p": {"electrons_per_atom": 3.2, "centre_eV": -2.52, "lower_mark_eV": -5.4, "upper_mark_eV": -0.5}}, "states_at_the_fermi_level_per_eV_per_atom": 0.26, "mean_states_per_eV_per_atom_in_ranges_from_the_fermi_level": {"−1.5 to 0 eV": 0.47, "−0.3 to 0 eV": 0.33, "0 to 0.3 eV": 0.22, "0 to 1.5 eV": 0.13}, "shares_at_the_fermi_level_percent": {"Ge 4p": 76, "Al 3p": 15, "Ge 4s": 3, "the rest": 6}, "states_at_the_fermi_level_per_eV_per_atom_of_its_element": {"Al 3p": 0.089, "Ge 4s": 0.018, "Ge 4p": 0.46}}, "structure": {"cell": {"a": 7.051, "c": 20.337}, "sites": [["Mg", "6c", 0, 0, 0.1662], ["Al", "18f", -0.0032, 0.3305, 0.9575], ["Ge", "18f", 0.0029, 0.3343, 0.4208]], "relaxed_in": "r²SCAN", "starting_structure": "a calculated one from the Alexandria database"}, "ground_state": {"method": "r²SCAN", "program": "our DFT code", "energy_above_hull_meV_per_atom": 58, "magnetic_order": "none"}, "notes_on_the_results": {"notes": ["Within 1.5 eV of the Fermi level the density of states, per eV and atom and averaged over about 0.1 eV, is highest (0.64) at −0.65 eV. Within 1.5 eV of the Fermi level it is lowest (0.022) at +1.00 eV."]}, "run_times": {"this_property": ["Our DFT code, r²SCAN single point with density of states (14 atoms, 6×6×6 k-mesh, 11×11×11 k-mesh for the density of states): 28 s on 16 vCPUs (AMD EPYC)."]}}